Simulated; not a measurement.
{"reaction": "Mo(NtBu)2H2 → Mo(NtBu)2H + H", "what": "Loss of H from bis(tert-butylimido)dihydridomolybdenum as a radical, in the gas", "ligands": {"NtBu": "tert-butylimido"}, "about": "Each species is calculated as one uncharged molecule in vacuum, in its lowest form found, whatever its form in a real solid, liquid or vapour. Molecules are chosen to fill series, and some have never been made.", "series": ["Loss of X from Mo(NtBu)2X2 as a radical, in the gas"], "method": {"program": "The DFT code, in Gaussian basis sets, with all electrons and scalar relativity (X2C).", "structures": "Shapes, conformers and spins were searched with the learned potential OrbMol-v2. The lowest few of each spin were then relaxed in PBE0-D3(BJ), which also gave the harmonic vibrations. That used x2c-TZVPPall on C and H, and the energies' basis on other atoms.", "energies": "Single points on those structures, each with a search for lower electronic states, in x2c-TZVPPall (quadruple zeta from K on) with added diffuse functions, and with no counterpoise correction. Open shells are unrestricted, and so is a singlet where that lowers it. Each species has the spin that is lowest in ωB97M-V, which is the main method. ωB97M(2) is a double hybrid. Its second-order term can fail badly for a partly filled d shell, above all in the first row.", "CCSD(T)": "On restricted Hartree–Fock orbitals, in x2c-TZVPPall, plus MP2's change on going to x2c-QZVPPall with added diffuse functions. Hf to Hg instead have cc-pwCVTZ-PP and cc-pwCVQZ-PP, with core potentials. The valence is correlated, with any shells just under it, and the rest is frozen. It isn't extrapolated to a complete basis.", "thermal_terms": "An ideal gas at 1 bar, of rigid rotors with PBE0-D3(BJ)'s unscaled harmonic vibrations. The entropy of modes under about 100 cm⁻¹ is damped by Grimme's formula. Only one conformer counts, so entropies and free energies of floppy molecules are rough. All the methods share these terms, and the spin–orbit shift.", "charges_and_bond_orders": "Intrinsic charges and spin populations come from the DFT code's own form of intrinsic atomic orbitals, and bond orders are Wiberg–Mayer indices in similar orbitals.", "spin_orbit_coupling": "Its shift is that of self-consistent two-component PBE0, in a triple-zeta basis with spin–orbit core potentials on heavy atoms. A light degenerate radical has its first-order lowering instead, and a free F, Cl or Br atom has its hydride's shift plus that lowering (an atom's from the DFT code's built-in PBE atom)."}, "check_against_measurements": "This reaction counts as unchecked, as the check had too few cases like it. On 30 measured transition metals' bond enthalpies (nearly all to F, Cl or methyl, and none of them to Zr or Hf), ωB97M-V is off by a mean of 18 kJ/mol (4.8%), and passes the marks that were set beforehand.", "check_of_the_search": "Of 139 random reactions that were searched again, with 2.5 times the effort and other random starts, 0 of 263 species and 2 of 32 saddles came out over 4 kJ/mol lower. The largest fall in a barrier was 41 kJ/mol (13%). The reaction enthalpies moved by a mean of 0.1 kJ/mol (0.04%). That leaves out 1 whose repeat hadn't ended.", "products_less_reactants": {"enthalpy_at_298_K_kJ_per_mol": {"ωB97M-V": 301.2, "PBE0-D3(BJ)": 292.6, "r²SCAN-D4": 300.0, "ωB97M(2)": 305.6, "CCSD(T)": 305.5}, "agreement": "The 5 values agree on its sign. They span 13 kJ/mol, or 4% of ωB97M-V's.", "its_parts_kJ_per_mol": {"ωB97M-V electronic energy": 316.3, "spin–orbit shift": -0.1, "PBE0-D3(BJ) zero-point energy": -20.6, "heating to 298 K": 5.6}, "PBE0-D3(BJ)_entropy_at_298_K_J_per_mol_K": 124, "ωB97M-V_Gibbs_energy_at_1_bar_kJ_per_mol": {"298 K": 264, "500 K": 239, "700 K": 212}, "D3(BJ)_dispersion's_part_of_PBE0's_value_kJ_per_mol": 3.2}, "the_broken_bond_in_PBE0-D3(BJ)": {"ligand": "H", "distances_Å": {"Mo–H": 1.727}, "bond_order": 0.77, "relaxed_force_constant_N_per_m": 193, "ligand's_intrinsic_charge_e": -0.27, "ligand's_Bader_charge_e": -0.4, "electronic_energy_to_part_the_unrelaxed_fragments_kJ_per_mol": 310, "their_relaxation_afterwards_kJ_per_mol": {"the rest": -2, "the ligand": 0}}, "ceilings_on_the_rate": {"method": "A rough ceiling, as no path was searched: the equilibrium constant, times the rate at which the two products would rejoin if every collision of hard spheres 5 Å across did so, and at most kT/h. A barrier to rejoining, a change of spin or the need to line up makes the real rate lower, perhaps by powers of ten. It's the forward rate alone, in the high-pressure limit, so a small molecule at a reactor's pressure can be far slower, and a surface far faster. The rates aren't checked against measurements, and an error of 10 kJ/mol changes one 8-fold at 300 °C. The methods share their entropies, whose error can be tenfold too, and isn't in the spread.", "200 °C": {"log10_of_the_rate_per_s": {"ωB97M-V": -16.1, "PBE0-D3(BJ)": -15.2, "r²SCAN-D4": -16.0, "ωB97M(2)": -16.6, "CCSD(T)": -16.6}, "spread_across_methods_in_powers_of_ten": 1.4, "in_ωB97M-V": {"set_by": "the products' parting", "ΔH_kJ_per_mol": 303, "log10_of_the_prefactor_of_exp(−ΔH/RT)_per_s": 17.3}}, "300 °C": {"log10_of_the_rate_per_s": {"ωB97M-V": -10.3, "PBE0-D3(BJ)": -9.6, "r²SCAN-D4": -10.2, "ωB97M(2)": -10.7, "CCSD(T)": -10.7}, "spread_across_methods_in_powers_of_ten": 1.2, "in_ωB97M-V": {"set_by": "the products' parting", "ΔH_kJ_per_mol": 304, "log10_of_the_prefactor_of_exp(−ΔH/RT)_per_s": 17.4}}, "400 °C": {"log10_of_the_rate_per_s": {"ωB97M-V": -6.3, "PBE0-D3(BJ)": -5.6, "r²SCAN-D4": -6.2, "ωB97M(2)": -6.6, "CCSD(T)": -6.6}, "spread_across_methods_in_powers_of_ten": 1.0, "in_ωB97M-V": {"set_by": "the products' parting", "ΔH_kJ_per_mol": 305, "log10_of_the_prefactor_of_exp(−ΔH/RT)_per_s": 17.4}}}, "species": [{"species": "Mo(NtBu)2H2", "name": "bis(tert-butylimido)dihydridomolybdenum", "formula": "C8H20MoN2", "spin": "singlet", "starts_relaxed": {"by the learned potential": 32, "by DFT, until clearly higher": 1}, "in_PBE0-D3(BJ)": {"bonds_to_the_centre": [{"ligand": "NtBu", "count": 2, "distances_Å": {"Mo–N": 1.719}, "bond_order": 1.95, "relaxed_force_constant_N_per_m": 700, "ligand's_intrinsic_charge_e": -0.28}, {"ligand": "H", "count": 2, "distances_Å": {"Mo–H": 1.727}, "bond_order": 0.77, "relaxed_force_constant_N_per_m": 193, "ligand's_intrinsic_charge_e": -0.27}], "angles_degrees": {"H–Mo–H": [127], "H–Mo–N": [104], "N–Mo–N": [113]}, "centre's_charge_e": {"intrinsic": 1.1, "Bader": 1.98}, "dipole_moment_D": 2.25, "highest_filled_level_eV": -7.16, "orbital_gap_eV": 5.13, "zero_point_energy_kJ_per_mol": 702.0, "entropy_at_298_K_J_per_mol_K": 506, "strongest_harmonic_infrared_bands_[cm⁻¹,km/mol]": [[1273, 290], [1847, 217], [1862, 247], [3054, 130], [3136, 114]], "atoms_Å": "Mo 0.000 0.000 0.000; C 3.696 0.635 0.734; C 3.022 0.401 -0.617; C 3.014 1.684 -1.443; C 3.744 -0.709 -1.380; N 1.673 -0.037 -0.390; H 3.686 -0.281 1.326; H 3.173 1.410 1.295; H 4.732 0.948 0.589; H 2.488 1.526 -2.386; H 4.036 1.999 -1.661; H 2.515 2.487 -0.901; H 3.732 -1.635 -0.804; H 4.782 -0.425 -1.565; H 3.255 -0.892 -2.337; C -1.858 3.317 1.407; C -0.554 2.984 0.682; C 0.640 3.339 1.563; C -0.485 3.731 -0.648; N -0.556 1.571 0.420; H -1.920 2.771 2.349; H -1.907 4.387 1.618; H -2.715 3.042 0.792; H 0.611 2.769 2.492; H 0.626 4.404 1.806; H 1.576 3.115 1.051; H 0.431 3.481 -1.182; H -0.507 4.809 -0.476; H -1.333 3.461 -1.279; H -0.120 -0.899 1.470; H -0.792 -0.349 -1.495"}}, {"species": "Mo(NtBu)2H", "name": "bis(tert-butylimido)hydridomolybdenum", "formula": "C8H19MoN2", "spin": "doublet", "⟨S²⟩_in_ωB97M-V": 0.757, "starts_relaxed": {"by the learned potential": 32, "by DFT, until clearly higher": 1}, "in_PBE0-D3(BJ)": {"bonds_to_the_centre": [{"ligand": "NtBu", "count": 2, "distances_Å": {"Mo–N": 1.728}, "bond_order": 1.97, "relaxed_force_constant_N_per_m": 673, "ligand's_intrinsic_charge_e": -0.33}, {"ligand": "H", "count": 1, "distances_Å": {"Mo–H": 1.728}, "bond_order": 0.76, "relaxed_force_constant_N_per_m": 189, "ligand's_intrinsic_charge_e": -0.29}], "angles_degrees": {"H–Mo–N": [105], "N–Mo–N": [114]}, "centre's_charge_e": {"intrinsic": 0.96, "Bader": 1.7}, "centre's_intrinsic_spin_population": 1.04, "dipole_moment_D": 1.38, "highest_filled_level_eV": -5.43, "orbital_gap_eV": 3.38, "zero_point_energy_kJ_per_mol": 681.4, "entropy_at_298_K_J_per_mol_K": 516, "strongest_harmonic_infrared_bands_[cm⁻¹,km/mol]": [[1265, 281], [1842, 238], [3051, 146], [3134, 127], [3141, 112]], "atoms_Å": "Mo 0.000 0.000 0.000; C 1.860 2.394 -2.268; C 1.933 0.868 -2.285; C 3.390 0.411 -2.217; C 1.270 0.316 -3.545; N 1.264 0.358 -1.122; H 2.322 2.784 -1.361; H 0.821 2.726 -2.291; H 2.379 2.809 -3.134; H 3.448 -0.678 -2.211; H 3.944 0.785 -3.081; H 3.863 0.787 -1.310; H 0.231 0.641 -3.602; H 1.290 -0.774 -3.540; H 1.792 0.671 -4.436; C -2.335 2.014 -2.065; C -2.650 0.626 -1.514; C -3.939 0.668 -0.695; C -2.784 -0.382 -2.654; N -1.591 0.208 -0.640; H -2.194 2.723 -1.248; H -1.421 1.991 -2.660; H -3.152 2.366 -2.699; H -4.155 -0.316 -0.276; H -3.842 1.378 0.127; H -4.779 0.972 -1.324; H -1.859 -0.436 -3.228; H -3.596 -0.092 -3.325; H -2.999 -1.376 -2.258; H 0.144 1.185 1.249"}}, {"species": "H", "name": "hydrogen atom", "formula": "H", "smiles": "[H]", "spin": "doublet", "⟨S²⟩_in_ωB97M-V": 0.75}], "run_times": ["search over shapes, conformers and spins, with the learned potential OrbMol-v2, 2 runs (30 to 31 atoms): 180 to 246 s each on 4 vCPUs (AMD EPYC).", "PBE0-D3(BJ) relaxations and vibrations, in the DFT code, 2 runs (30 to 31 atoms): 192 to 345 s each on 16 vCPUs (AMD EPYC).", "single points in four functionals, with PBE0's charges and bond orders, in the DFT code, 2 runs (30 to 31 atoms): 140 to 259 s each on 16 vCPUs (AMD EPYC).", "PBE0-D3(BJ) relaxations and vibrations, in the DFT code (1 atoms): 4 s on 4 vCPUs (Intel Xeon).", "single points in four functionals, with PBE0's charges and bond orders, in the DFT code (1 atoms): 7 s on 4 vCPUs (Intel Xeon).", "PBE0 single points without and with spin–orbit coupling, in the DFT code, 2 runs (30 to 31 atoms): 35 to 213 s each on 8 vCPUs (AMD EPYC).", "CCSD(T) in a triple-zeta basis, and MP2 in a quadruple-zeta one, in the DFT code, 2 runs (30 to 31 atoms): 65 to 209 s each on one H200.", "PBE0 single points without and with spin–orbit coupling, in the DFT code (1 atoms): 3 s on 4 vCPUs (AMD EPYC).", "CCSD(T) in a triple-zeta basis, and MP2 in a quadruple-zeta one, in the DFT code (1 atoms): 2 s on 4 vCPUs (AMD EPYC).", "PBE0-D3(BJ) single points of the two unrelaxed fragments, in the DFT code (30 atoms): 26 s on 8 vCPUs (AMD EPYC)."]}